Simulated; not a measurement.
{"property": "migration barrier of a dopant or an impurity", "host": "Sc2O3", "host_structure": "bixbyite", "guest": "N", "defect": "interstitial N", "charge": -3, "unpaired_electrons": 0, "choice_of_charge": "A rough first look in r²SCAN tried the charges +3, +1, −1 and −3. This one was taken as the lowest of those over part of the gap. It needn't be the stable one at a given Fermi level.", "definition": "The highest point of the lowest path that was found on which the guest can travel without end in at least one direction, counted from the defect's lowest form (a form is a relaxed local minimum), at a fixed charge and spin. As for diffusion in equilibrium, the path needn't pass through that form, though a guest that starts there has to get out of it first. The guest may take a host atom's site while that atom stays beside it (within 3.3 Å for the lowest form, unless the path has a lower one, and about 4.7 Å on the way, or 0.3 Å more in the larger cell). It leaves out the energy to form the defect, and any trapping at others.", "method": "Plane-wave PAW DFT in our DFT code, on the host's r²SCAN lattice, with the supercell fixed and all atoms free. Forms were relaxed from many starts and joined by climbing-image elastic bands, in r²SCAN at 420 eV, in 80 sites with one mean-value k-point. The search then went on from its low forms and hops in 320 sites with the Γ point. In all it took 114 relaxations and 78 bands in r²SCAN. r²SCAN's barrier is from single points on the deciding structures, at 520 eV with one mean-value k-point. HSE06's adds to each of those the change from r²SCAN to HSE06 in the 80-site cell, where both relaxed the forms and the bands. HSE06 had no search of its own. The barrier has no spin polarisation. Single points at 420 eV, with the searches' k-points, then tested the lowest form and the highest saddle against r²SCAN's triplet and, if that lay under 2.5 eV above, against a start with opposite spins. Warnings about magnetism can come from those. A charged cell has a uniform background, and no correction, which would nearly cancel in a barrier. There is no zero-point, thermal, spin–orbit or added dispersion term.", "known_errors": "Against measured barriers of interstitials, r²SCAN missed 13 in covalent semiconductors, mostly silicon, by 0.11 eV on average (at worst 0.75 too low); 5 of H, Li and He in TiO₂, SnO₂ and In₂O₃ by 0.42 eV on average (at worst 1.15 too low); and 10 loosely measured ones, most in nitrides, by 0.43 eV on average (at worst 1.15 too low). HSE06 did about as well. None was of a halogen or in HfO₂, ZrO₂ or Al₂O₃, and a measured barrier can include trapping or be along a harder direction. The search can miss a lower form or path. A second one, with other random starts and twice the effort, moved 3 of 97 barriers by over 0.1 eV. VASP, on the same structures, came within 0.02 eV of 18 r²SCAN barriers of closed-shell defects in hosts with a gap, on average, and 0.11 at worst.", "doubts": ["Some of these results are doubtful; see the notes after them."], "migration_barrier_eV": {"r2SCAN": 2.24, "HSE06": 2.27}, "r2SCAN_barrier_is_for_travel": "in all three dimensions", "directions": {"about": "These are r²SCAN's as relaxed, and those by extent count from form A. Directions and planes are in the conventional cell, and stand for their equivalents, which together may span more dimensions than one path does. All but the lowest had a lighter search, and so are upper bounds.", "r2SCAN_barriers_by_extent_of_travel_eV": {"in all three dimensions": 2.24}, "if_it_never_rests_on_a_host_site": {"r2SCAN_barrier_eV": 2.77, "from_a_form_whose_r2SCAN_energy_is_eV": 0.6, "which_is": "N between the sites. Nearest to the guest are 4 Sc at 2.00 to 2.02 Å."}}, "path": {"about": "Structures and energies here are r²SCAN's as relaxed, before the final single points, and energies count from form A. A letter stands for all of a form's copies by symmetry, and a hop may be taken either way. Up to five of the lowest forms are listed, with those on the path. Other atoms than those named may lie well off their sites.", "forms": {"A": {"r2SCAN_energy_eV": 0.0, "is": "N on a site of O, with a displaced O atom 2.6 Å from it. Nearest to the guest are 4 Sc at 1.99 to 2.08 Å."}, "B": {"r2SCAN_energy_eV": 0.14, "is": "N on a site of O, with a displaced O atom 2.5 Å from it. Nearest to the guest are 4 Sc at 1.96 to 2.12 Å."}, "C": {"r2SCAN_energy_eV": 0.6, "is": "N between the sites. Nearest to the guest are 4 Sc at 2.00 to 2.02 Å."}, "D": {"r2SCAN_energy_eV": 1.69, "is": "N between the sites. Nearest to the guest are 6 Sc at 2.26 to 2.27 Å and at least 6 O at 2.48 to 2.49 Å."}, "E": {"r2SCAN_energy_eV": 1.97, "is": "N between the sites. Nearest to the guest are 4 Sc at 1.98 to 2.15 Å."}, "F": {"r2SCAN_energy_eV": 1.98, "is": "N between the sites, with a displaced O atom 3.0 Å from it. Nearest to the guest are 4 Sc at 1.97 to 2.23 Å."}}, "hops": [{"hop": 1, "between": ["F", "A"], "largest_moves": "N by 1.7 Å", "r2SCAN_energies_along_it_eV": [1.98, 2.05, 1.92, 1.63, 0.92, 0.33, 0.0]}, {"hop": 2, "between": ["C", "F"], "largest_moves": "O by 1.8 Å and N by 0.5 Å", "r2SCAN_energies_along_it_eV": [0.6, 0.88, 1.75, 2.15, 2.07, 1.98]}, {"hop": 3, "between": ["C", "B"], "largest_moves": "N by 2.2 Å and O by 2.2 Å", "r2SCAN_energies_along_it_eV": [0.6, 0.94, 1.74, 1.93, 2.03, 2.24, 1.76, 0.66, 0.14], "is_the_highest": true}, {"hop": 4, "between": ["A", "B"], "largest_moves": "O by 2.2 Å and O by 2.1 Å", "r2SCAN_energies_along_it_eV": [0.0, 0.46, 0.9, 1.53, 1.9, 1.55, 1.03, 0.36, 0.14]}], "a_sequence_of_hops_that_repeats": [1, 2, 3, 4], "at_the_highest_saddle": "Nearest to the guest are 2 Sc at 1.92 to 2.00 Å and 1 Sc at 2.23 Å."}, "r2SCAN_as_relaxed_by_sites_in_the_supercell_eV": {"80": 2.34, "320": 2.24, "80, for the larger cell's form and saddle": 2.34}, "structures": {"about": "The cells are the host's r²SCAN ones. The atoms are those within 4.5 Å of the guest, in Å from it, as r²SCAN relaxed them. The saddle needn't lie beside the lowest form.", "space_group": "Ia-3 (206)", "conventional_cell_ang": [[9.835, 0.0, 0.0], [0.0, 9.835, 0.0], [0.0, 0.0, 9.835]], "supercell_ang": [[-9.835, 9.835, 9.835], [9.835, -9.835, 9.835], [9.835, 9.835, -9.835]], "lowest_form": ["N 0.00 0.00 0.00", "Sc -0.69 1.33 1.31", "Sc -0.87 -1.25 -1.35", "Sc 1.40 1.00 -1.12", "Sc 1.22 -1.27 1.10", "O 0.04 -2.57 -0.08", "O 0.53 2.62 -0.10", "O 0.17 0.24 -2.73", "O 2.75 0.24 0.34", "O 0.45 0.15 2.74", "O -2.35 -1.97 -0.02", "O -2.25 0.28 2.30", "O -2.21 2.44 0.37", "O -2.58 0.17 -2.24", "O 0.11 -2.57 2.45", "O 0.64 -2.48 -2.46", "O 2.57 -2.45 -0.13", "O 2.86 -0.17 -2.36", "Sc -1.02 -1.12 3.45", "Sc -1.27 -3.47 1.17", "O 0.08 2.89 2.63", "Sc -3.52 -1.12 1.34", "Sc -3.45 1.66 -1.14", "Sc -1.02 3.80 -0.79", "Sc -1.36 1.28 -3.58", "Sc 1.45 -1.10 -3.65", "Sc 3.91 -1.11 -0.81", "O 2.40 2.53 -2.24", "Sc 1.29 -3.84 -1.02", "O -2.07 2.85 -2.31", "O 2.72 2.40 2.24", "Sc 1.43 3.80 1.32", "O -2.18 -2.56 -2.67", "Sc 1.42 1.65 3.74", "O 2.83 -2.12 2.60", "O -2.55 -2.41 2.68", "O -4.47 0.18 -0.07"], "highest_saddle": ["N 0.00 0.00 0.00", "Sc -1.22 -1.45 -0.23", "Sc 1.54 1.21 -0.36", "Sc -0.91 1.12 1.70", "O 0.27 2.44 0.72", "O -2.37 -0.21 1.16", "O 0.26 2.01 -1.78", "O 0.25 -2.55 1.03", "O 2.55 -0.53 1.02", "Sc 1.28 -1.37 2.36", "O -2.50 -0.44 -1.63", "Sc -1.10 0.88 -2.71", "Sc 1.36 -1.45 -2.42", "O -0.18 -2.66 -1.71", "O -0.20 -0.14 3.19", "O 2.73 -0.06 -1.72", "Sc -3.32 1.03 -0.34", "Sc -0.98 3.37 -0.55", "O -2.44 2.48 0.87", "O -2.30 2.25 -1.80", "O 2.88 2.28 1.08", "O 0.24 -0.42 -3.83", "O -2.51 -2.92 0.74", "O 2.51 -2.81 -1.27", "Sc 0.96 -3.88 -0.32", "Sc 3.78 -1.35 -0.33", "O 2.64 2.79 -1.68", "O 0.32 2.59 3.33", "Sc 1.34 3.64 1.83", "Sc -1.16 -3.57 2.17", "Sc 3.77 0.73 2.10", "Sc -3.70 -1.48 1.84", "O 2.48 0.02 3.64"]}, "notes_on_the_results": {"doubts": ["In r²SCAN a form with the displaced host atom further from the guest, or the host further rearranged, lies up to 0.3 eV below the lowest compact form. It isn't the zero here, so the barrier may be too low by that much, or the defect may break up before it travels."]}, "warnings_in_any_run_including_those_set_aside": {"cutoff_below_recommended": "The cutoff of 420 eV is below the recommended 500 eV.", "changed_orbitals": "An atom's p, d or f electrons moved to other orbitals or atoms between two SCF runs.", "neb_end_point": "The last end point is at least 1.343 eV higher than another geometry on the same side of the energy maximum, so the barrier from this end point is underestimated.", "barrier_in_doubt": "The path is highest at an end point, so it has no barrier, to the accuracy of force_tolerance."}, "run_times": ["a first look at one charge, with several r²SCAN relaxations side by side, in our DFT code (81 atoms): 254 s on 16 vCPUs (AMD EPYC).", "a stretch of the search, which is many r²SCAN relaxations and elastic bands, in our DFT code, 4 runs (81 to 321 atoms): 619 to 6,267 s each on 16 vCPUs (AMD EPYC).", "r²SCAN single point, in our DFT code, 2 runs (81 atoms): 15 to 21 s each on 16 vCPUs (AMD EPYC).", "r²SCAN single point, at the higher cutoff and on the finer mesh, in our DFT code, 5 runs (321 atoms): 161 to 200 s each on 16 vCPUs (AMD EPYC).", "relaxations in r²SCAN and then in HSE06, in our DFT code, 2 runs (81 atoms): 70 s each on 16 vCPUs (AMD EPYC).", "elastic bands in r²SCAN and then in HSE06, with their ends' relaxations, in our DFT code, 3 runs (81 atoms): 246 to 410 s each on 16 vCPUs (AMD EPYC).", "HSE06 single point, in our DFT code (81 atoms): 49 s on 16 vCPUs (AMD EPYC).", "r²SCAN single points that test a closed shell against spin-polarised states, in our DFT code, 3 runs (81 to 321 atoms): 57 to 380 s each on 16 vCPUs (AMD EPYC)."]}